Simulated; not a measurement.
{"formula": "Co4Ir3", "space_group": "P-1", "property": "orbital make-up of the electronic states", "method": {"name": "r²SCAN, with Löwdin's projections of the states", "program": "our DFT code", "known_error": "In our tests on 61 crystals, our DFT code and VASP agreed within 0.05 eV on a centre and 1 point on a share nine times in ten, but another choice of orbitals often changes a share by 10 to 60% of itself, and typically moves a centre by 0.1 eV, or by 0.3 for an early metal's d and 0.7 for a metal's p."}, "notes": ["Our DFT code projects the states on free atoms' orbitals, made orthogonal by Löwdin's method, and our own script averages over energy, so counts and shares are approximate.", "A shell's centre is the mean energy of the middle 80% of its filled states, over all its element's atoms, and its marks are the means around their 10% and 90% points. Its count includes its share of the bonds, so a formally empty shell has one too.", "Energies are from the Fermi level, and states are counted down to −12 eV. A shell may have gaps between its marks, so its centre is a mean and needn't be a level. Weight in a distant band can pull a mark far out, and the centre too.", "Densities of states are of both spins, and are converged to about 5%, except beside narrow peaks and in dips. Those at the Fermi level are averaged over about 0.1 eV, so beside a steep edge they take in its tail.", "The rest of the states lies in shells that aren't named, such as most elements' outer s, or in no orbital, as between the atoms. Most metals' empty p shells aren't projected on, so their neighbours' counts and shares take in part of that weight.", "These states are calculated without spin–orbit coupling, which would split Ir 5d.", "The remaining notes are on the crystal's structure and ground state.", "r²SCAN puts the magnetic metals Cr, Fe and Co too low in energy beside many of their compounds, so one that has been made can seem unstable, most of all where that element is among its competing phases.", "The magnetic orders were compared without spin–orbit coupling, which is strong on Ir, and can change which is lowest.", "r²SCAN can give a metal moments that are too large, or that the real one lacks, and can choose the wrong order."], "values": {"filled_shells": {"Co 3d": {"electrons_per_atom": 7.6, "centre_eV": -3.01, "lower_mark_eV": -5.3, "upper_mark_eV": -0.8}, "Ir 5d": {"electrons_per_atom": 8.1, "centre_eV": -3.4, "lower_mark_eV": -6.0, "upper_mark_eV": -0.7}}, "states_at_the_fermi_level_per_eV_per_atom": 0.93, "mean_states_per_eV_per_atom_in_ranges_from_the_fermi_level": {"−1.5 to 0 eV": 1.19, "−0.3 to 0 eV": 1.06, "0 to 0.3 eV": 0.98, "0 to 1.5 eV": 1.05}, "shares_at_the_fermi_level_percent": {"Co 3d": 55, "Ir 5d": 36, "the rest": 9}, "states_at_the_fermi_level_per_eV_per_atom_of_its_element": {"Co 3d": 0.89, "Ir 5d": 0.79}}, "structure": {"cell": {"a": 5.213, "b": 5.919, "c": 6.416, "alpha": 111.63, "beta": 91.58, "gamma": 103.18}, "sites": [["Co", "1a", 0, 0, 0], ["Co", "1d", 0.5, 0, 0], ["Co", "2i", 0.0724, 0.2824, 0.4253], ["Co", "2i", 0.2138, 0.8597, 0.2828], ["Co", "2i", 0.3542, 0.4228, 0.143], ["Ir", "2i", 0.1406, 0.5817, 0.8598], ["Ir", "2i", 0.2793, 0.1438, 0.722], ["Ir", "2i", 0.429, 0.7168, 0.5702]], "relaxed_in": "r²SCAN", "starting_structure": "a calculated one from the Alexandria database"}, "ground_state": {"method": "r²SCAN", "program": "our DFT code", "energy_above_hull_meV_per_atom": 78, "magnetic_order": "ferromagnetic"}, "notes_on_the_results": {"notes": ["Within 1.5 eV of the Fermi level the density of states, per eV and atom and averaged over about 0.1 eV, is highest (1.33) at −1.20 eV. Within 1.5 eV of the Fermi level it is lowest (0.91) at the upper end of that range."]}, "run_times": {"this_property": ["Our DFT code, r²SCAN single point with density of states (14 atoms, 294 k-points, 1,859-point k-mesh for the density of states, spin-polarised): 5.1 min on 16 vCPUs (AMD EPYC)."]}}